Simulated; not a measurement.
{"step": "Ru(acac)3* → Ru(acac)2* + acac*", "covered_by": "H*, 18 in the cell, or 11.2 a nm²", "abbreviations": {"acac": "acetylacetonate, C5H7O2"}, "face": "RuAl(100)", "about": "Part of a network of reactions for the thermal atomic layer deposition of RuAl on itself. The slab was cut from the crystal at rev-vdW-DF2's lattice (a = 2.993 Å), and is 8.8 Å thick, with its lowest 57% of atoms held and Al outermost. In rev-vdW-DF2 it had the lowest surface energy of 8 endings of 5 low-index faces that aren't polar, each in its smallest cell, at chemical potentials midway between those of the film's equilibria with its two neighbouring solids. In rev-vdW-DF2's tests of this slab with Cl, CO and an adatom, a finer k-mesh than the energies' moved an energy of adsorption by up to 0.02 eV (0.9%), a wider cell (where the site was the same) by 0.02 eV (0.9%), and more held layers by 0.02 eV (1.2%), where the percentages are of those energies' mean size.", "method": "Plane-wave PAW DFT in our DFT code. rev-vdW-DF2 made the structures and vibrations, from starts that learned potentials proposed, and r²SCAN+rVV10, optB88-vdW and RPBE are single points on those structures. optB88-vdW is close kin to rev-vdW-DF2, so their agreement shows little. RPBE has no dispersion, so it binds large fragments too weakly, to the slab and to each other. A star marks what is adsorbed. Energies are electronic, with no zero-point energy unless they say so. PET-MAD ran with D3 dispersion. The slab is Al72Ru54, with its lowest 72 atoms held, in a cell of 1.61 nm² by 30 Å, with a dipole correction. Its k-mesh is 2×2 shifted for structures and 3×3 for energies, which are extrapolated from a Gaussian smearing of 0.2 eV. Each energy had a search for lower electronic states. rev-vdW-DF2's also tested for a magnet, and the other methods have spin only where it found one. In a bond or a structure the slab's atoms are marked (s) and the layer's (l), and z is from the slab's highest atom under the layer alone. Atoms count as bonded within 1.22 times the sum of their covalent radii plus 0.1 Å, and hollows of different stacking aren't told apart. Wavenumbers are with the slab held still, so by the reduced mass the stretch of a bond to one of its atoms is too low, by up to about half where that atom is much the lighter. The layer is held still too, so the stretch of a heavy atom's bond to one of its light atoms can be several times too low. The layer's copies are spectators, and whatever the equation names is added to them. Every structure has that same count, which stay whole on the slab but are arranged anew, and its energy is taken against the layer alone, as its own search arranged it, which needn't be the lowest way. What is added can squeeze the spectators into the rest of a small cell, which can cost more than on a wide face at this coverage. Only a metal atom that is added, bare or in a complex, may bond to spectators, and not if one of its ligands is their like. Any other bond to one counts as another species, and so as another step. Whether such a layer would form, or last at a process's temperature, isn't tested here. Each reactant and product is at its lowest found, in a cell of its own with the whole layer. But Ru(acac)3* was sought by landing the free molecule, so a lower form may lie behind a barrier. A path may pass through such a form, and the values still count from the given one.", "the_layer_alone_in_rev-vdW-DF2": {"copies_by_their_bonds": {"H to 1 Ru": 10, "H to 1 Al": 8}}, "search": "The learned potential PET-MAD began 64 scans, tried tops in 192 further arrangements of the spectators, and refined the lowest. DFT tried 3 of its lowest paths, and a lower one may exist. Moves between sites, of the spectators too, are taken to be faster than the step.", "known_errors": ["Against 15 barriers of small molecules on Ru, Rh, Ir and NiAl, derived from measurements (three are those of functionals that match molecular beams, one of them RPBE), the mean absolute error was 0.41 eV (46% of the mean size) in rev-vdW-DF2, 0.50 (55%) in r²SCAN+rVV10, 0.35 (39%) in optB88-vdW and 0.16 (18%) in RPBE. On average rev-vdW-DF2 put the 7 from the gas 0.56 eV (77%) too low, the 5 splittings on the surface 0.29 eV (31%) too low and the 3 recombinations 0.28 eV (22%) too high. In rev-vdW-DF2, 29 differences between them of over 0.2 eV (0.87 on average) were 58% off, and 86% had the right sign. So rev-vdW-DF2 missed our pass mark (0.2 eV and 25%, with differences under 50% off and 85% right in sign). RPBE met it. Trends between faces are barely tested. No measured case had a halogen, a precursor or a large ligand, or was on Mo or a silicide.", "In all 26 whole reactions that were checked against tabulated enthalpies (of metal halides, carbonyls and RuO₄), all four methods put the way from the gaseous precursor to the film too far uphill, by a mean 1.6 to 1.9 eV a molecule (47% to 57% of the mean size). Their spread doesn't show this error, and how it's shared among the steps is unknown.", "That check is of clean faces. Among spectators only two values were checked, water's binding among O on Ru and CO's barrier to burning among O on Rh (with 0.44 of a layer, against the measured 0.5), and the mean absolute error was 0.18 eV (20% of the mean size) in rev-vdW-DF2, 0.33 (37%) in r²SCAN+rVV10, 0.18 (21%) in optB88-vdW and 0.27 (30%) in RPBE. These are too few for a pass.", "A lower arrangement may exist. A fragment that is no step's reactant has seldom had such a start.", "Of 161 random states and tops on covered faces, a search twice as long from another seed found one lower by over 0.1 eV for 29 (18%), by 1.12 eV at most, and only a higher one for 25. It found one for 1 of the 2 that had none.", "In 14 random cases with no spin in the narrower cells, VASP's r²SCAN+rVV10 gave the saddles' heights over their two ends within 0.008 eV of this program's on average (1.0% of their mean size), and 0.04 eV at worst."], "outcome": "The top is a saddle that was converged on DFT's forces, with a negative curvature along its mode. DFT relaxations from its two sides gave the structures before and after it. Those could stop at 0.05 eV/Å, so either may be a shelf and no true minimum.", "top_above_the_reactants_eV": {"covered": {"rev-vdW-DF2": 0.69, "r²SCAN+rVV10": 0.71, "optB88-vdW": 0.67, "RPBE": 0.28, "range": "0.43 eV, 73% of their mean size (0.04 eV without RPBE)"}}, "top_above_the_free_molecule_eV": {"covered": {"rev-vdW-DF2": -4.37, "r²SCAN+rVV10": -4.3, "optB88-vdW": -4.82, "RPBE": -1.9, "range": "2.92 eV, 76% of their mean size (0.52 eV without RPBE)", "signs": "agree"}}, "rates": {"about": "By transition-state theory, at kT/h over the highest in free energy of the top and the two sides, with no tunnelling, diffusion or count of equivalent paths. Where two fragments meet, a constant is per site, and is to be multiplied by both coverages. The adsorbate's atoms vibrate harmonically on a rigid slab, with imaginary modes and those under 50 cm⁻¹ raised to that, which understates the entropy of what is loosely bound. They leave out the layer's own vibrations and the entropy of its arrangements. The products apart have no energy here, so no rise to them is counted.", "°C": [200, 300, 400], "forward": {"rev-vdW-DF2_zero_point_change_to_the_top_eV": -0.02, "rev-vdW-DF2_prefactor_over_the_top_at_300_°C_per_s": "5.5e+13", "log10_rate_constant_per_s": {"rev-vdW-DF2": [6.6, 7.9, 8.8], "r²SCAN+rVV10": [6.3, 7.7, 8.6], "optB88-vdW": [6.8, 8.1, 9.0], "RPBE": [11.0, 11.5, 11.9], "range": [4.7, 3.8, 3.3], "range_without_RPBE": [0.5, 0.4, 0.4]}}, "from_the_gas": {"about": "Of an ideal gas that is trapped at every collision, and then either leaves or takes this step, on 15 sites a nm². It assumes a free way to where the path begins, which may be a ready hole in the layer, so the real chance may be orders of magnitude lower.", "collisions_per_site_and_s_at_10_Pa": [4000.0, 3700.0, 3400.0], "log10_chance_per_collision_if_the_way_in_is_free": {"rev-vdW-DF2": [0.0, 0.0, 0.0], "r²SCAN+rVV10": [0.0, 0.0, 0.0], "optB88-vdW": [0.0, 0.0, 0.0], "RPBE": [0.0, 0.0, 0.0], "range": [0.0, 0.0, 0.0], "range_without_RPBE": [0.0, 0.0, 0.0]}}}, "in_rev-vdW-DF2": {"apart": {"Ru(acac)3*": "O to 2 Al (×2); O to 1 Al (×2)"}, "along_the_path": {"before": {"eV_against_the_top_on_the_structures_mesh": -0.67, "parting_Ru1–O43_Å": 2.2, "bonded": "O to 2 Al (×2); O to 1 Al (×2)"}, "top": {"eV_against_the_top_on_the_structures_mesh": 0.0, "parting_Ru1–O43_Å": 3.24, "bonded": "O to 1 Al (×4)"}, "after": {"eV_against_the_top_on_the_structures_mesh": -0.55, "parting_Ru1–O43_Å": 3.65, "bonded": "O to 1 Al (×4)"}}, "at_the_top": {"bonds_to_the_slab_Å": {"O7–Al(s)": [1.81], "O15–Al(s)": [1.79], "O35–Al(s)": [1.76], "O43–Al(s)": [1.77]}, "own_bonds_Å": {"Ru1–C6": 1.99, "C2–C6": 1.5, "Ru1–O7": 2.25, "C6–O7": 1.38, "Ru1–C8": 2.26, "C6–C8": 1.45, "C8–C10": 1.4, "C10–C11": 1.5, "C10–O15": 1.32, "C16–C20": 1.5, "Ru1–O21": 1.98, "C20–O21": 1.29, "C20–C22": 1.41, "C22–C24": 1.4, "C24–C25": 1.5, "Ru1–O29": 1.96, "C24–O29": 1.3, "C30–C34": 1.5, "C34–O35": 1.32, "C34–C36": 1.38, "C36–C38": 1.44, "C38–C39": 1.52, "C38–O43": 1.31}, "bader_charge_e": -2.46, "bader_charges_e": {"Ru1": 0.92, "C2": 0.02, "C6": 0.45, "O7": -1.31, "C8": -0.12, "C10": 0.64, "C11": 0.02, "O15": -1.38, "C16": 0.01, "C20": 0.7, "O21": -1.08, "C22": -0.05, "C24": 0.67, "C25": 0.03, "O29": -1.07, "C30": 0.01, "C34": 0.66, "O35": -1.4, "C36": -0.02, "C38": 0.66, "C39": 0.01, "O43": -1.37}, "work_function_eV": {"the_layer_alone": 5.0, "with_it": 4.03}, "moment_of_the_cell_μB": 0.22, "wavenumbers_cm-1": "100i 22 40 46 51 53 67 82 85 87 94 105 115 124 130 137 146 164 166 175 190 192 194 205 210 213 227 245 250 258 264 280 299 313 341 349 375 399 415 422 440 457 465 506 511 515 530 589 592 621 634 638 645 676 785 793 820 861 904 906 923 929 935 967 976 996 1002 1005 1006 1011 1012 1014 1015 1018 1024 1143 1167 1178 1215 1236 1260 1261 1338 1340 1347 1348 1353 1355 1357 1360 1368 1395 1409 1410 1413 1414 1417 1420 1421 1423 1426 1436 1436 1443 1476 1511 1522 1527 2865 2903 2922 2928 2937 2946 2980 2987 2992 2999 3018 3021 3038 3039 3043 3050 3066 3073 3083 3093 3101", "to_the_nearest_spectators_Å": ["H3–H(l) 2.15", "H17–H(l) 2.20", "H13–H(l) 2.37"], "structure_Å": "Ru1 0.00 0.00 3.58; C2 0.55 -3.00 3.20; H3 -0.52 -3.20 3.05; H4 1.12 -3.73 2.59; H5 0.82 -3.16 4.25; C6 0.89 -1.60 2.79; O7 0.32 -1.10 1.64; C8 2.05 -0.92 3.32; H9 2.44 -1.32 4.26; C10 2.63 0.27 2.88; C11 3.69 0.91 3.73; H12 3.60 2.00 3.70; H13 4.68 0.65 3.31; H14 3.64 0.57 4.77; O15 2.52 0.81 1.68; C16 -4.22 -0.12 4.24; H17 -4.42 -1.05 3.67; H18 -4.53 0.71 3.59; H19 -4.83 -0.11 5.15; C20 -2.76 -0.01 4.54; O21 -1.98 -0.08 3.51; C22 -2.30 0.18 5.86; H23 -3.07 0.22 6.64; C24 -0.98 0.34 6.28; C25 -0.66 0.56 7.74; H26 -0.18 1.55 7.87; H27 -1.56 0.51 8.36; H28 0.06 -0.20 8.08; O29 0.07 0.33 5.51; C30 3.28 4.60 3.63; H31 4.23 4.34 3.11; H32 3.22 5.70 3.61; H33 3.34 4.25 4.67; C34 2.12 4.01 2.89; O35 1.97 4.43 1.65; C36 1.23 3.15 3.50; H37 1.38 2.97 4.57; C38 0.01 2.62 2.96; C39 -1.23 2.83 3.81; H40 -2.10 2.31 3.38; H41 -1.09 2.56 4.86; H42 -1.44 3.92 3.77; O43 -0.24 2.61 1.68; Al(s) 0.13 -1.56 -0.10; Al(s) 2.21 0.51 -0.06; Al(s) 2.14 4.66 -0.08; Al(s) 0.06 2.60 -0.07; H(l) -1.97 -3.80 1.58; H(l) -4.14 -1.63 1.57; H(l) 6.26 0.47 1.56"}}, "notes": ["The clean face's top is no saddle."], "doubts": ["The barrier to getting through the layer from the gas has no estimate here, and may be what limits this step."], "run_times": ["a search for a fragment's layers with the learned potential PET-MAD (164 atoms): 2,407 s on 16 vCPUs (Intel Xeon).", "anneals by molecular dynamics, and relaxations with a learned potential, and not DFT (144 atoms): 67 s on one shared H100.", "relaxations with a learned potential, and not DFT (144 atoms): 1 s on one shared H100.", "rev-vdW-DF2 relaxation of a slab in our DFT code, 4 runs (144 atoms): 61 to 116 s each on 16 vCPUs (AMD EPYC, Intel Xeon).", "rev-vdW-DF2 single point on a slab in our DFT code, with a search for lower electronic states, 4 runs (144 to 187 atoms): 57 to 1,504 s each on 16 vCPUs (AMD EPYC, Intel Xeon).", "a search for a fragment's poses with the learned potential PET-MAD (169 atoms): 2,971 s on 16 vCPUs (AMD EPYC).", "a search for a step's saddles with the learned potential PET-MAD, 2 runs (169 to 187 atoms): 8,553 to 11,409 s each on 16 vCPUs (AMD EPYC).", "a search for a fragment's poses among spectators with the learned potential PET-MAD (187 atoms): 1,027 s on 16 vCPUs (AMD EPYC).", "rev-vdW-DF2 search for a saddle and its ends in our DFT code, with the learned potential PET-MAD choosing the steps (187 atoms): 12,539 s on 16 vCPUs (Intel Xeon).", "r²SCAN+rVV10 single point on a slab in our DFT code, with a search for lower electronic states (144 atoms): 398 s on 16 vCPUs (Intel Xeon).", "optB88-vdW single point on a slab in our DFT code, with a search for lower electronic states (144 atoms): 157 s on 16 vCPUs (Intel Xeon).", "RPBE single point on a slab in our DFT code, with a search for lower electronic states (144 atoms): 229 s on 16 vCPUs (Intel Xeon).", "r²SCAN+rVV10 single point on a slab in our DFT code, with a search for lower electronic states (187 atoms): 625 s on 32 vCPUs (Intel Xeon).", "optB88-vdW single point on a slab in our DFT code, with a search for lower electronic states (187 atoms): 373 s on 32 vCPUs (AMD EPYC).", "RPBE single point on a slab in our DFT code, with a search for lower electronic states (187 atoms): 494 s on 32 vCPUs (Intel Xeon).", "rev-vdW-DF2 force constants of an adsorbate by finite differences in our DFT code, 8 runs (187 atoms): 1,000 to 1,838 s each on 16 vCPUs (AMD EPYC, Intel Xeon)."]}